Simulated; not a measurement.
{"formula": "PtS", "space_group": "P4_2/m", "property": "lattice thermal conductivity", "of": {"temperature_K": 600}, "method": {"name": "the phonons' Boltzmann equation with three-phonon, four-phonon and isotope scattering, and wave-like tunnelling between branches, on forces from r²SCAN", "program": "The DFT code, phono3py 4.13 and FourPhonon 1.3, with our own scripts for the force constants", "known_error": "In our test of r²SCAN near 300 K on 44 crystals that are bonded in three dimensions, it lay typically 13% above single crystals' measured values and 50% above polycrystals', and one in ten was off by a factor of 2."}, "notes": ["The conductivity is a mean over directions, for the perfect lattice as it is at 0 K, whether or not that survives to this temperature.", "The force constants were fitted to the forces in 86 randomly displaced supercells, with Born charges found by perturbation theory with r²SCAN.", "The strongest bonds set the cubic forces' share, which says little of a loosely held atom.", "The carriers' medians are weighted by the heat that each mode carries, and that of the free path needn't be the product of the other two. These medians follow whichever modes still carry the heat, so more scattering can raise them.", "Branches are counted from the lowest at each wavevector.", "The phonons' mesh has 567 wavevectors, and a listed mode's share of the heat is that of all its equivalent wavevectors together. The modes nearest Γ also stand for the longer waves that the mesh misses, so their shares, and those of the lowest frequencies, depend on the mesh. The four-phonon rates are sampled at random, so the lifetime and share of a mode that is scattered mostly that way can be far off.", "Tunnelling between branches is in the conductivity, and is left out of the shares of the heat and of the medians.", "The grains' walls are taken to scatter every phonon. The values by axis within one grain have the bulk crystal's tunnelling.", "An element's sites are numbered in the order in which the structure lists them.", "Wavevectors q are in the reciprocal axes of the conventional cell.", "The values leave out spin–orbit coupling.", "The remaining notes are on the crystal's structure and ground state.", "A real form can lie above another if it is made at high pressure or temperature. DFT can also misrank two forms, as r²SCAN puts rutile above anatase, and hcp Co above bcc."], "caution": "The crystal's structure or ground state is in some doubt; see the notes after the results.", "structure": {"cell": {"a": 6.45, "c": 6.616}, "sites": [["Pt", "2c", 0, 0.5, 0], ["Pt", "2e", 0, 0, 0.25], ["Pt", "4j", 0.4709, 0.2556, 0], ["S", "8k", 0.1937, 0.3072, 0.2269]], "relaxed_in": "r²SCAN", "starting_structure": "a calculated one from the Materials Project"}, "values": {"conductivity_W_per_m_K": 13, "conductivity_by_axis_W_per_m_K": {"a": 14, "b": 14, "c": 13}, "isotopically_pure_conductivity_W_per_m_K": 14, "conductivity_in_100_nm_grains_W_per_m_K": 7.4, "conductivity_by_axis_within_one_100_nm_grain_W_per_m_K": {"a": 7.7, "b": 7.7, "c": 6.9}, "frequency_below_which_heat_is_carried_in_100_nm_grains_cm-1": {"50%": 82, "90%": 138}, "percent_of_heat_by_the_lowest_three_branches_in_100_nm_grains": 46, "lattice_thermal_diffusivity_mm2_per_s": 5.8, "isochoric_heat_capacity_MJ_per_m3_K": 2.32, "heat_carriers": {"median_free_path_nm": 71, "median_speed_km_per_s": 2.1, "median_lifetime_ps": 36, "percent_of_heat_capacity_that_carries_half_the_heat": 2.0}, "frequency_below_which_heat_is_carried_cm-1": {"50%": 59, "90%": 129}, "percent_of_heat_by_frequency_cm-1": {"0 to 20": 11, "20 to 40": 19, "40 to 60": 21, "60 to 80": 12, "80 to 100": 12, "100 to 120": 10, "120 to 140": 8, "140 to 160": 3, "over 160": 2}, "percent_of_heat_by_branch": {"1": 27, "2": 20, "3": 15, "4": 3, "5": 3, "6": 3, "7 to 48": 28}, "modes_that_carry_the_most_heat": [{"branch": 1, "at": "q = (1/9, 0, 0)", "equivalent_wavevectors": 4, "frequency_cm-1": 13, "speed_km_per_s": 2.2, "lifetime_ps": 490, "percent_of_heat": 3.2}, {"branch": 2, "at": "q = (1/9, 0, 0)", "equivalent_wavevectors": 4, "frequency_cm-1": 14, "speed_km_per_s": 3.0, "lifetime_ps": 220, "percent_of_heat": 2.6}, {"branch": 3, "at": "q = (1/9, 0, 1/7)", "equivalent_wavevectors": 8, "frequency_cm-1": 42, "speed_km_per_s": 4.4, "lifetime_ps": 43, "percent_of_heat": 2.3}, {"branch": 1, "at": "q = (1/9, 0, 1/7)", "equivalent_wavevectors": 8, "frequency_cm-1": 21, "speed_km_per_s": 2.4, "lifetime_ps": 140, "percent_of_heat": 2.2}, {"branch": 3, "at": "q = (1/9, 0, 0)", "equivalent_wavevectors": 4, "frequency_cm-1": 27, "speed_km_per_s": 4.6, "lifetime_ps": 70, "percent_of_heat": 2.0}, {"branch": 3, "at": "q = (1/9, 1/9, 1/7)", "equivalent_wavevectors": 8, "frequency_cm-1": 49, "speed_km_per_s": 4.3, "lifetime_ps": 41, "percent_of_heat": 1.8}, {"branch": 1, "at": "q = (0, 0, 1/7)", "equivalent_wavevectors": 2, "frequency_cm-1": 16, "speed_km_per_s": 2.2, "lifetime_ps": 360, "percent_of_heat": 1.6}, {"branch": 2, "at": "q = (0, 0, 1/7)", "equivalent_wavevectors": 2, "frequency_cm-1": 16, "speed_km_per_s": 2.2, "lifetime_ps": 360, "percent_of_heat": 1.6}], "heat_capacity_weighted_anharmonic_linewidth_percent_of_frequency": 0.41, "cubic_forces_at_classical_thermal_displacements_percent_of_harmonic": 18, "four_phonon_percent_of_heat_carrying_phonons_scattering": 25, "tunnelling_percent_of_conductivity": 1}, "ground_state": {"method": "r²SCAN", "program": "dft", "energy_above_hull_meV_per_atom": 36, "magnetic_order": "none"}, "notes_on_the_results": {"notes": ["The conductivity would be 61% higher without four-phonon scattering, and 1% lower in the relaxation-time approximation. The rise without four-phonon scattering is more than those collisions' share suggests, partly since it rests on modes with little other scattering, which are sampled coarsely.", "Our own correction for the longest sound waves, which phono3py's mesh samples poorly, gives 9% of the conductivity.", "By the fitted force constants, the lowest optical mode at Γ is 78 cm⁻¹, with 99% of its kinetic energy on Pt (53% on Pt3 and 46% on Pt2); and the lowest mode of the waves that double the cell, at Z, is 47 cm⁻¹, moving the atoms mostly perpendicular to c, with 82% of its kinetic energy on Pt (38% on Pt3 and 26% on Pt2) and 18% on S.", "A separate calculation of its harmonic spectrum, by frozen waves, found no imaginary mode at its own wavevectors.", "The remaining notes are on the crystal's structure and ground state.", "The crystal lies 36 meV per atom above another structure of this formula, a measured one (COD 1011334) in space group P4_2/mmc.", "In r²SCAN, a gap as narrow as this crystal's is often half the real one, or less."]}, "run_times": {"this_property": ["Drawing of randomly displaced supercells: 2 s on 4 vCPUs (Intel Xeon).", "r²SCAN single point, 90 runs: from 24 s (48 atoms, 3×3×3 k-mesh) to 1.8 min (80 atoms, 36 k-points) on 16 vCPUs (AMD EPYC), summing to 70 min.", "r²SCAN DFPT permittivity and Born charges with their ground state (16 atoms, 128 k-points, further k-points of its own for the field's response): 70 s on 16 vCPUs (AMD EPYC).", "phono3py and FourPhonon, phonon Boltzmann transport with three-phonon scattering and randomly sampled four-phonon processes, after a fit of force constants to given forces (16 atoms, 567 three-phonon q-points): 3.6 min on 16 vCPUs (Intel Xeon).", "Together these used 20 vCPU-hours."]}}